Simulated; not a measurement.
{"formula": "Eu2O2(SO4)", "space_group": "C2/c", "property": "relaxed structure and ground state", "method": {"name": "r²SCANh", "program": "dft", "in_general": "The crystal is relaxed with density functional theory in a plane-wave PAW code, using r²SCANh, a hybrid of r²SCAN with a tenth of exact exchange, with spin. DFT starts from a learned potential's guess (PET-MAD or PET-OMat) where that lies near the starting structure, and from the starting structure too where the guess goes far. A few collinear magnetic orders are tried wherever a moment survives, and the relaxation keeps the starting symmetry unless such an order lowers it. All this is at 0 K, for perfectly ordered crystals, without zero-point energy, spin–orbit coupling, a Hubbard U or long-range dispersion forces. Here r²SCAN relaxes each crystal first and searches its magnetic orders. r²SCANh then relaxes it again on a coarser k-mesh, and its energy is corrected to the usual mesh by the change that r²SCAN shows between the two. That leaves an error of about 2 meV per atom in an insulator, and up to 20 in a metal. Where both functionals give a crystal no moments and a gap of over 0.15 eV, and r²SCAN shows that the coarser mesh displaces its structure, that is corrected in the same way."}, "notes": ["Eu's 4f electrons are in the valence. Functionals often place such levels poorly, and we haven't tested r²SCANh on them."], "caution": "Some of these results are doubtful; see the notes after them.", "values": {"volume_Å3_per_atom": 12.33, "density_g_per_cm3": 6.47, "formation_energy_eV_per_atom": -2.591, "band_gap_eV": 1.73, "least_direct_gap_eV": 1.73, "magnetic_order": "ferromagnetic", "net_spin_moment_μB_per_formula_unit": 12.0, "largest_atomic_spin_moment_μB": 5.92}, "structure": {"cell": {"a": 13.802, "b": 4.17, "c": 8.081, "beta": 107.38}, "sites": [["Eu", "8f", 0.1689, 0.0081, 0.0839], ["S", "4e", 0, 0.4472, 0.25], ["O", "8f", 0.0007, 0.2376, 0.3982], ["O", "8f", 0.0919, 0.3549, 0.7956], ["O", "8f", 0.2461, 0.4826, 0.6231]], "relaxed_in": "r²SCANh", "starting_structure": "a measured one from the Crystallography Open Database", "before_relaxation": {"space_group": "C2/c", "cell": {"a": 13.67, "b": 4.193, "c": 8.139, "beta": 107.46}, "sites": [["Eu", "8f", 0.1698, 0.0046, 0.0847], ["S", "4e", 0, 0.4598, 0.25], ["O", "8f", 0.0003, 0.2309, 0.3951], ["O", "8f", 0.0925, 0.3553, 0.7958], ["O", "8f", 0.2461, 0.4889, 0.6237]]}}, "measured": ["Measured at an unlisted temperature: a = 13.670 Å, b = 4.193 Å, c = 8.139 Å and β = 107.46° (Zeitschrift für anorganische und allgemeine Chemie 628, 2171, 2002; COD 1531329). The relaxed volume is 0.3% smaller. In the measured cell, the relaxed fractional coordinates put every atom within 0.06 Å of its measured place."], "notes_on_the_results": {"notes": ["Relaxed Eu₂O₂(SO₄): space group C2/c, 18 atoms in the primitive cell, 12.33 Å³ per atom, 6.47 g/cm³", "Neighbours: Eu has 8 O at 2.28 to 2.73 Å [1 more O at 3.20 Å]. S has 4 O (2 at 1.46 and 2 at 1.48 Å). O1 has 1 S at 1.48 Å and 2 Eu at 2.57 Å. O2 has 1 S at 1.46 Å and 2 Eu at 2.68 and 2.73 Å. O3 has 4 Eu (1 at 2.28, 2 at 2.31 and 1 at 2.35 Å). The shortest Eu–Eu distance is 3.57 Å.", "Formation energy: −2.591 eV per atom, from distorted bcc Eu (space group Cmme, antiferromagnetic in the lowest state that our search found in r²SCANh), orthorhombic S₈ (space group Fddd) and O₂ molecules.", "A moment of about 6 μB marks Eu as trivalent, or nearly so. The real trivalent ion has no moment in its ground state, since its orbital moment, which is left out here, cancels its spin. Functionals also tend to put its one empty majority-spin 4f level too low, which can make a gap far too narrow.", "Magnetism: ferromagnetic, with a net moment of 12.00 μB per formula unit (μ₀M = 1.260 T). The moments within atomic spheres, whose radii are about 0.4 of each atom's shortest bond and so grow with it, are Eu 5.92, O3 −0.08 μB. r²SCAN searched the magnetic orders from 11 collinear starts. r²SCANh ran two states with opposed spins, and the lowest was then relaxed in it too. In r²SCANh that lies 0.1 meV per Eu above parallel spins, which is too little to rank them. In r²SCAN itself, the best order with opposed spins lies 0.3 meV per Eu above parallel spins.", "r²SCANh began from r²SCAN's result, and ran on a coarser k-mesh. r²SCAN makes this crystal a metal, unlike r²SCANh, so it can't correct the energy for that mesh, which may leave it off by a few meV per atom.", "r²SCAN had relaxed the crystal to 12.44 Å³ per atom.", "The first relaxation, in r²SCAN, ended with no gap, so r²SCANh was also started from the starting structure. That start ended within 4 meV per atom of the first, which is too near to rank them on these k-meshes. The first one's result is given.", "Band gap (r²SCANh): 1.73 eV, direct, at the zone-boundary point k = (1, 0, 0). Both edges belong to the majority spin. The valence bands are as high at Γ, to within 0.01 eV. Here k is in the reciprocal axes of the conventional cell. On this structure r²SCAN has no gap."], "on_the_method": {"caveats": ["A moment of about 6 μB marks Eu as trivalent, or nearly so. The real trivalent ion has no moment in its ground state, since its orbital moment, which is left out here, cancels its spin. Functionals also tend to put its one empty majority-spin 4f level too low, which can make a gap far too narrow."]}}, "run_times": {"this_calculation": ["r²SCAN single point, 4 runs (18 atoms, spin-polarised): from 10 s (36 k-points) to 47 s (60 k-points) on 4 vCPUs, summing to 1.8 min.", "r²SCAN single point, 42 runs (spin-polarised): from 7 s (18 atoms, 108 k-points, light settings) to 3.1 min (36 atoms, 210 k-points) on 16 vCPUs, summing to 25 min.", "r²SCAN relaxation (18 atoms, 200 k-points, spin-polarised, 6 steps): 21 s on 16 vCPUs (AMD EPYC).", "r²SCAN+U single point, 18 runs (18 atoms, spin-polarised): from 6 s (24 k-points, light settings) to 59 s (60 k-points) on 4 vCPUs, summing to 7.3 min.", "r²SCAN+U single point, 18 runs (spin-polarised): from 7 s (36 atoms, 18 k-points, light settings) to 2.1 min (18 atoms, 240 k-points) on 16 vCPUs, summing to 8.0 min.", "r²SCAN+U search for the lowest filling of the orbitals, 4 runs (18 atoms, 16 k-points, spin-polarised, light settings): 8 s to 4.0 min each on 4 vCPUs, summing to 5.6 min.", "r²SCANh single point, 3 runs (18 atoms, spin-polarised): from 62 s (80 k-points) to 83 s (36 k-points) on 16 vCPUs, summing to 3.6 min.", "r²SCANh single point, 4 runs (36 atoms, 18 k-points, spin-polarised): 42 to 93 s each on 32 vCPUs, summing to 4.1 min.", "PBEsol+U single point, 12 runs (spin-polarised): from 6 s (18 atoms, 16 k-points) to 72 s (36 atoms, 8 k-points) on 4 vCPUs, summing to 4.5 min.", "PBEsol+U search for the lowest filling of the orbitals, 6 runs (spin-polarised, light settings): from 55 s (18 atoms, 16 k-points) to 11 min (36 atoms, 8 k-points) on 4 vCPUs, summing to 30 min.", "r²SCANh single point, 2 runs (18 atoms, 36 k-points, spin-polarised): 3.6 to 5.2 min each on 16 vCPUs (AMD EPYC).", "r²SCANh single point, 4 runs (36 atoms, 18 k-points, spin-polarised): 6.2 to 11 min each on 32 vCPUs (AMD EPYC), summing to 34 min.", "r²SCANh relaxation, 2 runs (18 atoms, 36 k-points, spin-polarised, 6 steps): 1.7 to 2.6 min each on 16 vCPUs.", "r²SCANh relaxation, 4 runs (36 atoms, 18 k-points, spin-polarised, 6 steps): 1.7 to 5.3 min each on 32 vCPUs (AMD EPYC), summing to 11 min.", "r²SCAN single point with band energies, 3 runs (18 atoms, 432 k-points, spin-polarised): from 41 s (bands at 10 k-points) to 59 s (bands at 283 k-points) on 16 vCPUs (Intel Xeon), summing to 2.4 min.", "r²SCANh single point with band energies (18 atoms, 80 k-points, bands at 1 k-point, spin-polarised): 2.0 min on 16 vCPUs (Intel Xeon).", "Together these used 44 vCPU-hours."]}}